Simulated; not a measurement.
{"formula": "HgPuV2O8", "space_group": "C2/m", "property": "effective masses", "method": {"name": "r²SCAN without spin–orbit coupling or phonons, as the bare bands' conductivity masses, averaged over each edge's carriers at 300 K", "program": "The DFT code and BoltzTraP2 26.3.1"}, "notes": ["A carrier's mass is the harmonic mean over directions.", "The distance to the next band is the least at one k-point, among the states within 0.1 eV of the edge.", "A density-of-states mass is that of one band with both spins which would hold as many carriers.", "The moments are held in their order, which a real crystal may have lost at 300 K. Another order, even of nearly the same energy, can halve or double a heavy mass.", "Values are capped at 50 mₑ. A heavier mass is only rough, and the interpolation's noise can make it far too light.", "In reality an actinide's 5f bands are much changed by spin–orbit coupling and by correlation, which are left out, so the figures for any edge that is made of them are only a rough guide.", "Coordinates of k are in the reciprocal axes of the conventional cell.", "The remaining notes are on the crystal's structure and ground state.", "A partly filled 5f shell has several states in r²SCAN, and a calculation can end in one that is up to 0.1 eV per atom above the lowest, with another gap and another ranking of the magnetic orders.", "r²SCAN puts the filled 5f levels of plutonium too high and the empty ones too low, so the real gap may be much wider than r²SCAN's, as it was by 1.5 to 2 eV in our tests of three dioxides.", "With spin–orbit coupling a gap in r²SCAN is usually too narrow, so it needn't be nearer the real one than the gap without.", "r²SCAN can choose the wrong magnetic order, or give one to a crystal that really has none."], "caution": "Some of these results are doubtful; see the notes after them.", "values": {"electron_mass_mₑ": 24, "electron_masses_by_direction_mₑ": {"along b": 14, "at 2° from a": 20, "at 2° from the normal to the ab plane": "over 50"}, "electron_density_of_states_mass_mₑ": 16, "effective_density_of_conduction_states_at_300_K_per_cm3": 1.6e+21, "conduction_bottom_at": "near k = (0, 0.36, 0.5)", "distance_to_the_next_conduction_band_of_its_spin_eV": 0.25, "distance_to_the_conduction_bottom_of_the_other_spin_eV": 0.79, "hole_mass_mₑ": 17, "hole_masses_by_direction_mₑ": {"along [10−1]": 12, "at 9° from [101]": 17, "along b": 29}, "hole_density_of_states_mass_mₑ": 12, "effective_density_of_valence_states_at_300_K_per_cm3": 1.1e+21, "valence_top_at": "zone-boundary point k = (0.5, 0.5, −0.5)", "distance_to_the_next_valence_band_of_its_spin_eV": 0.04, "distance_to_the_valence_top_of_the_other_spin_eV": 1.08}, "structure": {"cell": {"a": 9.027, "b": 5.862, "c": 7.718, "beta": 97.35}, "sites": [["Hg", "2a", 0, 0, 0], ["Pu", "2c", 0, 0, 0.5], ["V", "4i", 0.3357, 0, 0.275], ["O", "4i", 0.2208, 0, 0.0818], ["O", "4i", 0.2365, 0, 0.4453], ["O", "8j", 0.054, 0.2579, 0.7095]], "relaxed_in": "r²SCAN", "starting_structure": "a calculated one from the Alexandria database"}, "ground_state": {"method": "r²SCAN", "program": "dft", "energy_above_hull_meV_per_atom": 24, "magnetic_order": "ferromagnetic", "kind_of_order_is_decided_in_this_method": false}, "notes_on_the_results": {"notes": ["The conduction band comes within 0.02 eV of its bottom at the zone-boundary point k = (0.5, 0.5, −0.5) too.", "Electrons, whose edge lies at a point near k = (0, 0.36, 0.5): 13.9 mₑ along b, 20.1 at 2° from a and 210 at 2° from the normal to the ab plane, with a harmonic mean of 23.7. Their band comes within 0.02 eV of that edge at the zone-boundary point k = (0.5, 0.5, −0.5), where the gap counts as direct. Their density-of-states mass, that of one band with both spins which would hold as many carriers as all their valleys do, is 15.7 mₑ. At the edge's own wavevector, the next band of its spin lies 0.34 eV higher. Among the states within 0.1 eV of the edge, that vertical distance falls to about 0.25 eV. The other spin's edge lies about 0.79 eV higher.", "HSE06 puts the conduction bottom at zone-boundary point k = (0.5, 0.5, −0.5), so the electrons' masses may differ from these.", "HSE06 puts the valence top at zone-boundary point k = (0, 0, 0.5), so the holes' masses may differ from these.", "The gap of these bands, 1.28 eV, is well under HSE06's, 3.11, so their edges may be other states than the real ones, or have other shapes.", "The remaining notes are on the crystal's structure and ground state.", "The ground state's moments on plutonium are the spins alone, without the orbital moments that spin–orbit coupling brings. The real moments on plutonium, and their order, may be quite different, or they may vanish.", "The magnetic order is undecided, since the lowest states are too close to rank with confidence."], "on_the_method": {"known_error": "We have no test on magnets or on bands as narrow as its electrons' and holes', whose masses depend strongly on the functional, and whose real carriers often hop as small polarons."}}, "run_times": {"this_property": ["r²SCAN single point with band energies, 5 runs (12 atoms, 196 k-points, spin-polarised): from 15 s (bands at 1 k-point) to 47 s (bands at 320 k-points) on 16 vCPUs, summing to 2.6 min.", "BoltzTraP2, band interpolation and Boltzmann transport (12 atoms, 6 bands, 346 irreducible k-points): 6 s on 4 vCPUs (AMD EPYC).", "Together these used 41 vCPU-minutes."]}}